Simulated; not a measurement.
{"formula": "C2H5O3Re", "space_group": "P2_1/c", "property": "effective masses", "method": {"name": "r²SCAN+rVV10 without spin–orbit coupling or phonons, as the bare bands' conductivity masses, averaged over each edge's carriers at 300 K", "program": "The DFT code and BoltzTraP2 26.3.1"}, "notes": ["A carrier's mass is the harmonic mean over directions.", "The distance to the next band is the least at one k-point, among the states within 0.1 eV of the edge.", "Spin–orbit coupling on its heavy atoms can change the masses markedly.", "Coordinates of k are in the reciprocal axes of the conventional cell.", "The remaining notes are on the crystal's structure and ground state.", "In a crystal of molecules, the gap in r²SCAN+rVV10 was typically 35 to 45% narrower than by G₀W₀ in our tests."], "values": {"electron_mass_mₑ": 15, "electron_masses_by_direction_mₑ": {"along b": 12, "at 17° from c": 13, "at 17° from the normal to the bc plane": 24}, "electron_density_of_states_mass_mₑ": 14, "effective_density_of_conduction_states_at_300_K_per_cm3": 1.3e+21, "conduction_bottom_at": "near k = (0, 0.44, 0)", "distance_to_the_next_conduction_band_eV": 0.0, "hole_mass_mₑ": 12, "hole_masses_by_direction_mₑ": {"at 10° from [10−1]": 5.9, "along b": 16, "at 30° from the normal to the bc plane": 42}, "hole_density_of_states_mass_mₑ": 11, "effective_density_of_valence_states_at_300_K_per_cm3": 8.8e+20, "valence_top_at": "Γ", "distance_to_the_next_valence_band_eV": 0.0}, "structure": {"cell": {"a": 6.302, "b": 4.914, "c": 15.461, "beta": 106.46}, "sites": [["Re", "4e", 0.1876, 0.1959, 0.1869], ["H", "4e", 0.091, 0.239, 0.477], ["H", "4e", 0.273, -0.0204, 0.0046], ["H", "4e", 0.3527, 0.221, 0.4594], ["H", "4e", 0.3612, 0.5391, 0.1015], ["H", "4e", 0.4664, 0.7515, 0.8697], ["C", "4e", 0.2636, 0.2013, 0.0053], ["C", "4e", 0.3629, 0.1836, 0.5998], ["O", "4e", 0.0723, 0.6764, 0.8566], ["O", "4e", 0.1902, 0.6508, 0.6824], ["O", "4e", 0.3204, 0.1798, 0.791]], "relaxed_in": "r²SCAN+rVV10", "starting_structure": "a measured one from the Crystallography Open Database"}, "ground_state": {"method": "r²SCAN+rVV10", "program": "dft", "energy_above_hull_meV_per_atom": 213, "magnetic_order": "none"}, "notes_on_the_results": {"notes": ["The remaining notes are on the crystal's structure and ground state.", "Its volume ends 6% smaller than in the measured structure from which it began. The calculation leaves out thermal and zero-point expansion."], "on_the_method": {"known_error": "We have no test on crystals of molecules or on bands as narrow as its electrons' and holes', whose masses depend strongly on the functional, and whose real carriers often hop as small polarons."}}, "run_times": {"this_property": ["r²SCAN+rVV10 single point with band energies, 6 runs (44 atoms, 24 k-points): from 4 s (bands at 1 k-point) to 51 s (bands at 320 k-points) on 16 vCPUs, summing to 3.4 min.", "BoltzTraP2, band interpolation and Boltzmann transport (44 atoms, 18 bands, 391 irreducible k-points): 5 s on 4 vCPUs (AMD EPYC).", "Together these used 55 vCPU-minutes."]}}